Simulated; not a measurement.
{"formula": "Rb4PdO4", "space_group": "C2/m", "property": "electric field gradients and quadrupole couplings", "method": {"name": "r²SCAN", "program": "dft", "known_error": "In our tests on 74 crystals, none a known magnet or with a U, 83 quadrupole couplings lay typically 10% from the measured ones, but small ones can be far off, and in four salts with nearly degenerate d orbitals Fe's Mössbauer splittings were mostly 1.6 to 3 times too large."}, "notes": ["The gradients are for atoms at rest. Vzz is the tensor's principal value of largest size. A coupling is the size of eQVzz/h, for the isotope's tabulated quadrupole moment Q (Stone, IAEA, INDC(NDS)-0833, 2021). A site's number counts its element's sites in the structure's order.", "The remaining notes are on the crystal's structure and ground state.", "Without a U, r²SCAN can turn an insulating oxide or halide with moments into a metal.", "r²SCAN can give a metal moments that are too large, or that the real one lacks, and can choose the wrong order."], "caution": "Some of these results are doubtful; see the notes after them.", "structure": {"cell": {"a": 9.509, "b": 6.519, "c": 6.292, "beta": 104.93}, "sites": [["Rb", "4i", 0.1871, 0, 0.5917], ["Rb", "4i", 0.3761, 0, 0.1455], ["Pd", "2a", 0, 0, 0], ["O", "8j", 0.1045, 0.2103, 0.1982]], "relaxed_in": "r²SCAN", "starting_structure": "a calculated one, made by putting other elements into a structure from the Materials Project or the Crystallography Open Database and relaxing it with the learned potential PET-OMat"}, "values": {"sites": {"Rb1": {"Vzz_1e21_V_per_m2": 6.94, "asymmetry": 0.92, "Vzz_axis": "at 79° to its shortest bond (to O)", "isotope": "87Rb", "quadrupole_coupling_size_MHz": 22.4, "highest_NQR_line_MHz": 12.7}, "Rb2": {"Vzz_1e21_V_per_m2": 8.74, "asymmetry": 0.45, "Vzz_axis": "at 85° to its shortest bond (to O)", "isotope": "87Rb", "quadrupole_coupling_size_MHz": 28.2, "highest_NQR_line_MHz": 14.6}, "Pd": {"Vzz_1e21_V_per_m2": null}, "O": {"Vzz_1e21_V_per_m2": -10.1, "asymmetry": 0.13, "isotope": "17O", "quadrupole_coupling_size_MHz": 6.27, "highest_NQR_line_MHz": 1.88}}}, "ground_state": {"method": "r²SCAN", "program": "dft", "energy_above_hull_meV_per_atom": 21, "magnetic_order": "ferromagnetic", "kind_of_order_is_decided_in_this_method": false}, "notes_on_the_results": {"notes": ["In 10²¹ V/m², Vzz comes out as +9.52 (asymmetry 0.72) at Pd. That isn't given as a value, since it's what is left of large parts that cancel, on which our codes have disagreed.", "At O, a coarser mesh of k-points may change the gradient by up to a quarter, or by 0.04 × 10²¹ V/m² where it is small.", "The gradients are those of the magnetic state, whose order, uneven filling of the orbitals or slight distortion can give a site a gradient or an asymmetry that the structure's symmetry forbids. Where it makes a site's atoms differ, the largest is given. Vzz runs from −10.1 to +8.0 at O. An NQR line leaves out the hyperfine field of that order, which would split it.", "Where the asymmetry is near 1, Vzz's sign and axis say little.", "The remaining notes are on the crystal's structure and ground state.", "The magnetic order is undecided, since the lowest states are too close to rank with confidence.", "A distortion to a lower symmetry strains the crystal by up to 0.3% and shifts atoms by up to 0.05 Å, which is averaged out in the structure that is given."]}, "run_times": {"this_property": ["r²SCAN single point with electric field gradients, 2 runs (18 atoms, spin-polarised): 74 s (270 k-points) and 1.8 min (528 k-points) on 16 vCPUs (AMD EPYC)."]}}